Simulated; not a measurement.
{"formula": "Ca2NF", "space_group": "R3m", "property": "refractive index and optical absorption", "method": {"name": "r²SCAN by independent particles, moved to HSE06's gap, without excitons, local fields, phonons or spin–orbit coupling", "program": "dft", "known_error": "In our tests on 54 crystals with direct gaps over 1.2 eV, it missed the refractive index measured below the gap by 3% on average, while Abbe numbers were about a quarter too high, and absorption near the edge was often only half the measured."}, "notes": ["The onsets share the error of HSE06's gap. In our tests on 150 semiconductors to which it gave 1 to 4 eV, HSE06 missed the measured gap by 0.3 eV on average, and was up to about 1 eV too narrow in ionic ones.", "The remaining notes are on the crystal's structure and ground state.", "The gap in r²SCAN is typically 20 to 30% too narrow, by our tests."], "caution": "The crystal's structure or ground state is in some doubt; see the notes after the results.", "values": {"refractive_index_at_long_wavelengths": 2.02, "electronic_permittivity": 4.09, "refractive_index_at_589_nm": 2.13, "refractive_index_at_589_nm_by_polarisation": {"across c": 2.16, "along c": 2.07}, "birefringence_at_long_wavelengths": 0.054, "birefringence_at_589_nm": 0.086, "abbe_number": 11, "onset_of_direct_absorption_at_1_per_μm_eV": 2.9, "onset_above_band_gap_eV": 0.05, "onset_of_direct_absorption_at_10_per_μm_eV": 3.6, "direct_absorption_at_589_nm_per_μm": 0, "efficiency_of_an_ideal_solar_cell_0.5_μm_thick_by_direct_absorption_percent": 5.5}, "structure": {"cell": {"a": 3.468, "c": 18.011}, "sites": [["Ca", "3a", 0, 0, 0], ["Ca", "3a", 0, 0, 0.1921], ["N", "3a", 0, 0, 0.5953], ["F", "3a", 0, 0, 0.4223]], "relaxed_in": "r²SCAN", "starting_structure": "a calculated one from the Alexandria database"}, "ground_state": {"method": "r²SCAN", "program": "dft", "energy_above_hull_meV_per_atom": 79, "magnetic_order": "none"}, "notes_on_the_results": {"notes": ["Every transition is moved up by 0.61 eV, which makes the least direct gap 2.88 eV, as in HSE06. The band gap in HSE06 is 2.85 eV, and without phonons nothing is absorbed between the two.", "The transition across r²SCAN's least direct gap, at Γ, is allowed: its Kane energy 2|p|²/m is 1.94 eV, as a mean over polarisations (2.9 across c and 0.00 along c). That is summed over the 2 transitions within about 0.03 eV of the lowest.", "Some polarisation reaches 1 per μm at 2.89 eV, and at 3.60 eV all of them do, a spread of 0.71 eV. By axis, it is first reached at 2.89 eV across c and 3.60 eV along c.", "Up to 10 eV, the mean ε₂, smoothed by 0.1 eV, has peaks of 4.8 at 5.3 eV, 3.2 at 6.4 eV, 3.2 at 7.7 eV and 4.7 at 9.4 eV.", "Sunlight (AM1.5G) offers 2.7 mA/cm² above the band gap of 2.85 eV, of which a film 500 nm thick on a mirror, with no reflection at its front, absorbs 2.3. With only the radiative loss of a perfect absorber with that gap, a film's efficiency would be 5.5%.", "The remaining notes are on the crystal's structure and ground state.", "The crystal lies 79 meV per atom above another structure of this formula, one from the Materials Project in space group I4_1/amd."]}, "run_times": {"this_property": ["HSE06 single point with band energies (4 atoms, 196 k-points, bands at 6 k-points): 12 s on 16 vCPUs (AMD EPYC).", "r²SCAN single point with independent-particle optics (4 atoms, 256 k-points, 40 bands, k·p interpolation between the k-points): 8 s on 4 vCPUs (AMD EPYC).", "r²SCAN single point with independent-particle optics (4 atoms, 256 k-points, 1 k-point for the optics, 17 empty bands): 4 s on 4 vCPUs (AMD EPYC).", "Together these used 4.0 vCPU-minutes."]}}